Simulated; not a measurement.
{"formula": "Ag3PS3", "space_group": "P2_1/c", "property": "spin–orbit splittings at the band edges", "method": {"name": "r²SCAN with spin–orbit coupling", "program": "dft", "known_error": "In our tests on 11 semiconductors with no atom heavier than tellurium, r²SCAN's split-off energies were typically 5% under the measured ones (in Carrier and Wei, arXiv:cond-mat/0403409), while its gaps are usually too narrow, and its spin splittings have had only one test against measurement (Sakano et al., arXiv:1205.3005)."}, "notes": ["The bands, and so the gap, were made self-consistent with spin–orbit coupling, with no atom moved.", "The crystal has an inversion, which with time reversal keeps every level twofold, so no band's spins are split.", "Coordinates of k are in the reciprocal axes of the conventional cell.", "The remaining notes are on the crystal's structure and ground state.", "r²SCAN puts Cu's and Ag's filled d levels too high, so such a compound's gap is typically 0.6 to 1.1 eV too narrow, and can close."], "caution": "The crystal's structure or ground state is in some doubt; see the notes after the results.", "values": {"r²SCAN_gap_without_the_coupling_eV": 1.66, "r²SCAN_gap_with_the_coupling_eV": 1.65, "valence_top_at": "near k = (0.48, 0, −0.5)", "conduction_bottom_at": "Γ", "valence_spin_splitting_meV": 0, "valence_spin_splitting_coefficient_α_eV_Å": 0, "conduction_spin_splitting_meV": 0, "conduction_spin_splitting_coefficient_α_eV_Å": 0}, "structure": {"cell": {"a": 6.429, "b": 16.624, "c": 6.178, "beta": 116.25}, "sites": [["Ag", "4e", 0.0755, 0.2464, 0.2943], ["Ag", "4e", 0.158, 0.0965, 0.6142], ["Ag", "4e", 0.3475, 0.6895, 0.1157], ["P", "4e", 0.2113, 0.5754, 0.5701], ["S", "4e", 0.1131, 0.1374, 0.0475], ["S", "4e", 0.235, 0.5609, 0.2397], ["S", "4e", 0.4566, 0.6672, 0.7606]], "relaxed_in": "r²SCAN", "starting_structure": "a guess, made by putting other elements into another crystal's structure, and relaxing or resizing it with learned potentials"}, "ground_state": {"method": "r²SCAN", "program": "dft", "energy_above_hull_meV_per_atom": 59, "magnetic_order": "none"}, "notes_on_the_results": {"notes": ["Without the coupling, neither edge is a threefold level that lies clear of the other bands, so no split-off energy is given.", "The remaining notes are on the crystal's structure and ground state.", "Another structure of this formula, one built by analogy with a form of Ag₃AsS₃, in space group C2/c, lies 28 meV per atom below the crystal."]}, "run_times": {"this_property": ["r²SCAN+SOC single point with band energies (28 atoms, 20 k-points, with a search for the band edges over many further k-points): 53 s on 16 vCPUs (Intel Xeon)."]}}